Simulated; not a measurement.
{"material": "Lu on CdTe(001)", "family": "semiconductors under one contact", "design": {"semiconductor": "CdTe", "face": "(001)", "contact": "Lu"}, "name": "Lu on CdTe(001)", "semiconductor": "CdTe", "semiconductor_face": "(001)", "contact": "Lu", "contact_structure": "hcp", "contact_space_group": "P6_3/mmc", "spin": "none, so any magnetic order is left out", "terminating_element": null, "segregated_element": null, "method": "Periodic cells of alternating semiconductor and contact, each with two interfaces and its own orientation of the contact, which takes the strain. The learned potential PET-MAD chose each cell's endings and arrangement. Our DFT code then relaxed all but the semiconductor's middle in r²SCAN (PAW, 480 eV). A barrier joins r²SCAN's Fermi level to the bulk's HSE06 band edges through the electrostatic potential in that middle, with spin–orbit coupling in the valence edge. It and the interface energy are means of the cell's two interfaces. The interface energy is against the bulk semiconductor and the strained contact, whose strain energy is the learned potential's, at the chemical potentials given, which are in the middle of any range that is left free, and against the pure element for any added atoms. That with no reservoir has each cell at the potentials that favour it least, of those that the two crystals allow. A relaxation has settled once its forces are under 0.12 eV/Å and the next step promises under 0.03 eV, or once they are under 0.35 eV/Å and two steps have gained under 0.03 eV.", "check_against_measurements": {"summary": "The calculated electron barriers were compared with 84 published values, for cleanly laid metals and a few silicides on 16 semiconductors, and their difference between two semiconductors under one contact was 0.42 eV off (root mean square), or 0.38 eV without two partly finished cases. Diamond, SiC, GaN and ZnO were then set aside, as their barriers had been 0.6 to 1.2 eV off in separate checks of changing the contact, and on the other eleven it was 0.30 eV off, against 0.58 eV for predicting none, with barriers that were 0.16 eV too low on average, and nearly 0.4 eV on ZnS, ZnTe and CdTe. The difference between two contacts on one III–V crystal was worse than predicting none, and so was that between two nitrides or other such compounds on Si or Ge. On Ge, counting a later comparison, six of the seven contacts that were calculated under 0.35 eV measure 0.49 to 0.60. The ordered alloys, InAs, GaSb, AlSb, AlP, BP, BAs, BeTe, CdSe, the polar faces of CdS, compound contacts on any of these but Si and Ge, hole barriers, interface energies and the effect of changing the face are unchecked.", "properties": {"electron barrier": {"bar": "missed, with an error in a change of 0.42 eV, against a bar of 0.40 and 1.50 for predicting no change, once two partly finished cases are counted", "least_change_taken_as_resolved": "0.45 eV"}}, "failed": {"a barrier's change between two contacts on one III–V crystal": "an error in a change of 0.22 eV, against a bar of 0.40 and 0.17 for predicting no change", "a barrier's change between two nitrides or other such compounds on Si or Ge": "an error in a change of 0.36 eV, against a bar of 0.40 and 0.26 for predicting no change"}}, "known_limit": "Where our DFT code holds a lanthanide's 4f shell in the core, it uses pslibrary's PAW files with an added f projector. That projector was set by agreement with VASP, so a repeat in VASP isn't wholly independent.", "notes": ["the 4f electrons of Lu are held in the core, as for a trivalent atom", "every interface is clean and at 0 K; the search lets the outer 3 to 4 Å of each crystal mix, which for a reactive metal can take up most or all of the contact, as that may be only 11 Å thick", "the search is short and can miss the lowest arrangement, and the barriers have no image lowering or band bending", "the k-mesh is shifted to leave out the zone's centre, so states at a band's very edge aren't sampled; a negative barrier means that the Fermi level lies in the band, and its size is rough", "VASP supplied the band edges' small steps from the k-mesh to the true extrema, and the spin–orbit shift"], "caution": "Some of these results are doubtful; see the notes after them.", "electron_barrier_eV": -0.09, "hole_barrier_eV": 1.33, "hse06_band_gap_eV": 1.24, "interface_energy_J_per_m2": -1.38, "interface_energy_with_no_reservoir_J_per_m2": -1.0, "values_are": "means over the cells", "cells_without_a_result": 0, "barrier_standard_error_eV": 0.09, "barrier_standard_error_is": "from the difference between a cell's two interfaces", "chemical_potentials_against_the_elements_eV": {"Cd": -0.57, "Te": -0.57, "Lu": 0.0}, "cells": [{"contact_face": "(10-11)", "contact_strains_percent": [1.7, -3.9], "area_angstrom2": 64.6, "formula": "Cd20Lu32Te27", "electron_barrier_eV": -0.13, "hole_barrier_eV": 1.37, "interface_energy_J_per_m2": -1.58, "rough_electron_barriers_at_the_semiconductors_upper_and_lower_faces_from_the_field_in_its_middle_eV": [0.14, -0.39], "depth_of_the_deepest_atom_whose_bonding_differs_from_the_bulks_angstrom": 5.0, "k_mesh": [4, 4, 1], "largest_force_eV_per_angstrom": 0.04, "relaxation_settled": true, "thickest_mixed_layer_angstrom": 4.9, "contact_atoms": 32, "contact_atoms_over_3.6_angstrom_from_the_semiconductors": 12, "structure_from_the_learned_potential": {"lattice_angstrom": [[4.639, 4.639, 0.0], [-9.278, 4.639, 0.0], [2.215, 0.876, 38.774]], "species": ["Lu", "Lu", "Lu", "Lu", "Lu", "Lu", "Te", "Lu", "Te", "Lu", "Lu", "Lu", "Te", "Te", "Te", "Cd", "Lu", "Lu", "Cd", "Cd", "Te", "Te", "Te", "Cd", "Cd", "Cd", "Te", "Te", "Te", "Cd", "Cd", "Cd", "Te", "Te", "Te", "Cd", "Cd", "Cd", "Te", "Te", "Te", "Cd", "Cd", "Cd", "Te", "Te", "Te", "Cd", "Cd", "Cd", "Te", "Te", "Te", "Cd", "Cd", "Lu", "Lu", "Te", "Te", "Te", "Te", "Lu", "Lu", "Lu", "Lu", "Lu", "Lu", "Lu", "Lu", "Lu", "Lu", "Lu", "Lu", "Lu", "Lu", "Lu", "Lu", "Lu", "Lu"], "cartesian_positions_angstrom": [[-1.374, 4.915, -16.96], [1.787, 3.46, -16.926], [-4.55, 6.383, -17.158], [0.047, 0.427, -16.661], [-6.263, 3.43, -16.722], [-3.013, 2.058, -16.623], [-0.191, 3.021, -14.557], [2.381, 1.162, -14.426], [-4.063, 4.378, -14.767], [-4.991, 1.532, -13.913], [-1.53, 0.355, -13.735], [-3.638, 7.293, -14.055], [3.316, 2.55, -11.936], [-2.216, 5.932, -11.53], [-3.002, 2.101, -11.745], [1.358, 0.033, -11.845], [-4.794, 4.616, -10.552], [0.124, 4.944, -9.932], [-7.615, 4.532, -9.105], [2.979, 4.535, -9.241], [0.008, 2.482, -8.272], [-4.601, 6.7, -8.255], [-4.67, 2.619, -8.182], [-2.28, 2.318, -6.549], [-2.348, 6.933, -6.497], [2.343, 2.328, -6.55], [-2.32, 4.639, -4.92], [-6.959, 4.639, -4.92], [2.32, 4.639, -4.92], [0.0, 0.0, -3.28], [0.0, 4.639, -3.28], [-4.639, 4.639, -3.28], [0.0, 2.32, -1.64], [0.0, 6.959, -1.64], [-4.639, 6.959, -1.64], [-2.32, 6.959, 0.0], [2.32, 2.32, 0.0], [-2.32, 2.32, 0.0], [-6.959, 4.639, 1.64], [2.32, 4.639, 1.64], [-2.32, 4.639, 1.64], [0.0, 4.639, 3.28], [-4.639, 4.639, 3.28], [0.0, 0.0, 3.28], [0.0, 6.959, 4.92], [-4.639, 6.959, 4.92], [0.0, 2.32, 4.92], [2.349, 2.339, 6.538], [-2.328, 2.404, 6.53], [-2.335, 6.917, 6.533], [-2.485, 4.638, 8.271], [2.346, 4.697, 8.21], [-6.832, 4.602, 8.186], [0.215, 1.457, 9.2], [-0.246, 4.146, 10.085], [-4.734, 4.273, 10.203], [2.612, 4.796, 11.169], [-5.066, 6.901, 11.369], [-1.516, 6.749, 11.739], [-2.704, 3.096, 12.117], [0.482, 1.381, 12.387], [-3.389, 5.577, 13.781], [-0.113, 4.222, 13.38], [-6.484, 7.126, 13.966], [-4.976, 2.724, 14.376], [-3.424, 8.731, 14.437], [-1.882, 1.143, 14.426], [-2.423, 3.606, 16.488], [-5.543, 5.136, 16.5], [0.626, 2.037, 16.511], [0.521, 5.294, 16.788], [-2.564, 6.836, 16.928], [-5.658, 8.41, 16.959], [-4.676, 3.088, 19.065], [-7.773, 4.69, 19.104], [-1.608, 1.577, 19.154], [-1.68, 4.851, 19.463], [-4.824, 6.443, 19.561], [1.367, 3.356, 19.504]]}, "structure_relaxed_in_r2scan": {"lattice_angstrom": [[4.639, 4.639, 0.0], [-9.278, 4.639, 0.0], [2.189, 0.736, 38.905]], "species": ["Lu", "Lu", "Lu", "Lu", "Lu", "Lu", "Te", "Lu", "Te", "Lu", "Lu", "Lu", "Te", "Te", "Te", "Cd", "Lu", "Lu", "Cd", "Cd", "Te", "Te", "Te", "Cd", "Cd", "Cd", "Te", "Te", "Te", "Cd", "Cd", "Cd", "Te", "Te", "Te", "Cd", "Cd", "Cd", "Te", "Te", "Te", "Cd", "Cd", "Cd", "Te", "Te", "Te", "Cd", "Cd", "Cd", "Te", "Te", "Te", "Cd", "Cd", "Lu", "Lu", "Te", "Te", "Te", "Te", "Lu", "Lu", "Lu", "Lu", "Lu", "Lu", "Lu", "Lu", "Lu", "Lu", "Lu", "Lu", "Lu", "Lu", "Lu", "Lu", "Lu", "Lu"], "cartesian_positions_angstrom": [[-1.372, 4.935, -17.005], [1.794, 3.527, -16.942], [-4.544, 6.461, -17.076], [0.047, 0.504, -16.669], [-6.233, 3.454, -16.741], [-3.026, 2.118, -16.627], [-0.202, 3.006, -14.627], [2.421, 1.161, -14.401], [-4.054, 4.395, -14.768], [-5.006, 1.544, -13.914], [-1.524, 0.308, -13.753], [-3.627, 7.31, -13.897], [3.285, 2.544, -11.872], [-2.219, 5.849, -11.466], [-3.006, 2.022, -11.74], [1.266, 0.179, -11.839], [-4.834, 4.495, -10.719], [0.103, 4.958, -9.876], [-7.544, 4.385, -9.123], [2.938, 4.502, -9.081], [0.027, 2.401, -8.303], [-4.618, 6.677, -8.262], [-4.692, 2.665, -8.17], [-2.278, 2.318, -6.605], [-2.392, 6.93, -6.513], [2.342, 2.33, -6.574], [-2.32, 4.639, -4.92], [-6.959, 4.639, -4.92], [2.32, 4.639, -4.92], [0.0, 0.0, -3.28], [0.0, 4.639, -3.28], [-4.639, 4.639, -3.28], [0.0, 2.32, -1.64], [0.0, 6.959, -1.64], [-4.639, 6.959, -1.64], [-2.32, 6.959, 0.0], [2.32, 2.32, 0.0], [-2.32, 2.32, 0.0], [-6.959, 4.639, 1.64], [2.32, 4.639, 1.64], [-2.32, 4.639, 1.64], [0.0, 4.639, 3.28], [-4.639, 4.639, 3.28], [0.0, 0.0, 3.28], [0.0, 6.959, 4.92], [-4.639, 6.959, 4.92], [0.0, 2.32, 4.92], [2.357, 2.232, 6.546], [-2.334, 2.356, 6.576], [-2.337, 6.85, 6.567], [-2.504, 4.606, 8.301], [2.297, 4.603, 8.107], [-6.873, 4.542, 8.188], [0.218, 1.584, 9.178], [-0.182, 4.321, 10.092], [-4.795, 4.354, 10.246], [2.695, 4.933, 11.043], [-5.089, 7.008, 11.329], [-1.597, 6.938, 11.882], [-2.724, 3.149, 12.092], [0.516, 1.514, 12.432], [-3.365, 5.552, 13.814], [-0.048, 4.38, 13.271], [-6.465, 7.261, 13.952], [-4.954, 2.802, 14.456], [-3.345, 8.75, 14.341], [-1.828, 1.272, 14.401], [-2.466, 3.592, 16.596], [-5.58, 5.154, 16.536], [0.641, 1.979, 16.511], [0.504, 5.228, 16.768], [-2.613, 6.79, 16.921], [-5.639, 8.426, 16.973], [-4.708, 3.043, 19.122], [-7.787, 4.627, 19.22], [-1.615, 1.56, 19.23], [-1.67, 4.859, 19.571], [-4.806, 6.396, 19.686], [1.383, 3.309, 19.541]]}}, {"contact_face": "(10-10)", "contact_strains_percent": [-1.7, -5.2], "area_angstrom2": 107.6, "formula": "Cd34Lu53Te42", "electron_barrier_eV": -0.15, "hole_barrier_eV": 1.4, "interface_energy_J_per_m2": -1.34, "depth_of_the_deepest_atom_whose_bonding_differs_from_the_bulks_angstrom": 3.4, "k_mesh": [4, 4, 1], "largest_force_eV_per_angstrom": 0.084, "relaxation_settled": true, "thickest_mixed_layer_angstrom": 3.1, "contact_atoms": 53, "contact_atoms_over_3.6_angstrom_from_the_semiconductors": 21, "structure_from_the_learned_potential": {"lattice_angstrom": [[4.639, 9.278, 0.0], [-9.278, 4.639, 0.0], [4.37, 1.349, 37.58]], "species": ["Lu", "Lu", "Lu", "Lu", "Lu", "Lu", "Lu", "Lu", "Lu", "Lu", "Lu", "Lu", "Te", "Te", "Lu", "Te", "Lu", "Lu", "Te", "Te", "Cd", "Cd", "Te", "Lu", "Lu", "Lu", "Cd", "Cd", "Cd", "Te", "Te", "Te", "Te", "Te", "Cd", "Cd", "Cd", "Cd", "Cd", "Te", "Te", "Te", "Te", "Te", "Cd", "Cd", "Cd", "Cd", "Cd", "Te", "Te", "Te", "Te", "Te", "Cd", "Cd", "Cd", "Cd", "Cd", "Te", "Te", "Te", "Te", "Te", "Cd", "Cd", "Cd", "Cd", "Cd", "Te", "Te", "Te", "Te", "Te", "Cd", "Cd", "Cd", "Cd", "Cd", "Te", "Te", "Te", "Te", "Te", "Cd", "Lu", "Lu", "Lu", "Lu", "Cd", "Te", "Te", "Te", "Cd", "Lu", "Te", "Te", "Te", "Cd", "Lu", "Lu", "Lu", "Lu", "Lu", "Lu", "Lu", "Lu", "Lu", "Lu", "Lu", "Lu", "Lu", "Lu", "Lu", "Lu", "Lu", "Lu", "Lu", "Lu", "Lu", "Lu", "Lu", "Lu", "Lu", "Lu", "Lu", "Lu", "Lu", "Lu"], "cartesian_positions_angstrom": [[1.389, 8.261, -15.914], [-0.15, 5.24, -15.739], [-6.478, 4.286, -15.71], [-3.282, 10.524, -15.74], [-1.725, 2.068, -15.635], [-4.792, 7.338, -15.58], [-0.197, 10.919, -14.969], [-4.945, 13.32, -14.654], [-6.322, 10.307, -14.548], [-7.982, 7.347, -14.504], [-1.445, 7.833, -14.41], [-3.129, 4.628, -14.034], [-5.985, 5.619, -13.08], [-3.916, 8.868, -13.07], [1.453, 9.082, -12.709], [-0.749, 1.723, -12.58], [-2.856, 11.778, -12.603], [0.359, 5.588, -12.382], [-4.54, 2.426, -12.111], [3.342, 7.039, -11.842], [-1.102, 8.172, -11.169], [-7.406, 7.798, -11.059], [-2.327, 5.324, -11.093], [-5.136, 4.853, -10.284], [-4.85, 9.401, -10.209], [-2.252, 2.465, -10.098], [-8.148, 4.26, -9.884], [-1.979, 10.54, -9.819], [1.405, 8.907, -9.554], [-4.658, 7.081, -8.326], [0.032, 2.095, -8.344], [-4.636, 2.76, -8.158], [0.064, 6.666, -8.34], [-4.745, 11.479, -8.089], [2.141, 6.963, -6.495], [-2.157, 2.312, -6.48], [-2.21, 6.973, -6.652], [-2.455, 11.592, -6.439], [-6.918, 6.983, -6.548], [2.32, 9.278, -4.92], [-2.32, 4.639, -4.92], [-2.32, 9.278, -4.92], [-6.959, 4.639, -4.92], [-6.959, 9.278, -4.92], [-4.639, 9.278, -3.28], [0.0, 0.0, -3.28], [0.0, 4.639, -3.28], [0.0, 9.278, -3.28], [-4.639, 4.639, -3.28], [-4.639, 11.598, -1.64], [0.0, 2.32, -1.64], [0.0, 6.959, -1.64], [0.0, 11.598, -1.64], [-4.639, 6.959, -1.64], [-2.32, 6.959, 0.0], [-2.32, 11.598, 0.0], [-6.959, 6.959, 0.0], [2.32, 6.959, 0.0], [-2.32, 2.32, 0.0], [-2.32, 9.278, 1.64], [-6.959, 4.639, 1.64], [-6.959, 9.278, 1.64], [2.32, 9.278, 1.64], [-2.32, 4.639, 1.64], [0.0, 4.639, 3.28], [0.0, 9.278, 3.28], [-4.639, 4.639, 3.28], [-4.639, 9.278, 3.28], [0.0, 0.0, 3.28], [0.0, 6.959, 4.92], [0.0, 11.598, 4.92], [-4.639, 6.959, 4.92], [-4.639, 11.598, 4.92], [0.0, 2.32, 4.92], [-6.956, 7.017, 6.579], [2.277, 6.806, 6.501], [-2.302, 2.352, 6.533], [-2.328, 6.937, 6.496], [-2.337, 11.603, 6.513], [-1.91, 4.681, 8.069], [2.4, 9.165, 8.014], [-2.153, 9.277, 8.142], [-6.705, 9.304, 8.48], [-7.356, 4.68, 8.532], [0.254, 10.492, 9.381], [-4.182, 9.658, 10.161], [-7.77, 7.117, 10.209], [4.135, 8.459, 10.344], [-3.39, 4.347, 10.478], [-1.752, 12.063, 10.742], [-1.36, 2.138, 10.946], [-4.923, 6.908, 11.166], [1.135, 8.103, 11.662], [-1.659, 8.958, 12.053], [0.657, 11.036, 12.538], [-8.049, 4.979, 12.661], [-5.279, 10.788, 12.702], [-1.874, 5.798, 12.768], [-7.012, 7.761, 13.238], [-4.912, 4.876, 13.629], [-0.758, 3.027, 13.738], [-2.476, 11.467, 13.676], [1.147, 5.892, 13.814], [3.074, 8.978, 13.826], [-3.894, 8.165, 13.926], [-0.415, 8.896, 15.318], [-3.484, 2.575, 15.743], [-8.092, 5.076, 15.758], [-1.956, 5.754, 15.797], [-5.093, 11.106, 15.852], [-6.604, 8.19, 16.118], [-1.909, 11.61, 16.908], [2.679, 9.235, 16.989], [-3.374, 8.56, 17.075], [1.09, 6.293, 17.057], [-4.989, 5.462, 16.917], [-0.414, 3.109, 17.012], [0.292, 10.293, 18.792], [-4.261, 12.705, 18.8], [-1.217, 7.291, 18.936], [-5.792, 9.683, 18.946], [-2.744, 4.19, 18.86], [-7.387, 6.55, 18.895], [-2.679, 10.057, 20.064], [1.903, 7.718, 20.104], [-4.297, 6.98, 20.011], [0.397, 4.693, 20.002], [-5.788, 3.831, 19.899], [-1.269, 1.446, 19.873]]}, "structure_relaxed_in_r2scan": {"lattice_angstrom": [[4.639, 9.278, 0.0], [-9.278, 4.639, 0.0], [4.402, 1.338, 37.697]], "species": ["Lu", "Lu", "Lu", "Lu", "Lu", "Lu", "Lu", "Lu", "Lu", "Lu", "Lu", "Lu", "Te", "Te", "Lu", "Te", "Lu", "Lu", "Te", "Te", "Cd", "Cd", "Te", "Lu", "Lu", "Lu", "Cd", "Cd", "Cd", "Te", "Te", "Te", "Te", "Te", "Cd", "Cd", "Cd", "Cd", "Cd", "Te", "Te", "Te", "Te", "Te", "Cd", "Cd", "Cd", "Cd", "Cd", "Te", "Te", "Te", "Te", "Te", "Cd", "Cd", "Cd", "Cd", "Cd", "Te", "Te", "Te", "Te", "Te", "Cd", "Cd", "Cd", "Cd", "Cd", "Te", "Te", "Te", "Te", "Te", "Cd", "Cd", "Cd", "Cd", "Cd", "Te", "Te", "Te", "Te", "Te", "Cd", "Lu", "Lu", "Lu", "Lu", "Cd", "Te", "Te", "Te", "Cd", "Lu", "Te", "Te", "Te", "Cd", "Lu", "Lu", "Lu", "Lu", "Lu", "Lu", "Lu", "Lu", "Lu", "Lu", "Lu", "Lu", "Lu", "Lu", "Lu", "Lu", "Lu", "Lu", "Lu", "Lu", "Lu", "Lu", "Lu", "Lu", "Lu", "Lu", "Lu", "Lu", "Lu", "Lu"], "cartesian_positions_angstrom": [[1.348, 8.287, -15.954], [-0.142, 5.234, -15.772], [-6.516, 4.328, -15.77], [-3.322, 10.591, -15.801], [-1.758, 2.041, -15.589], [-4.77, 7.402, -15.597], [-0.263, 10.927, -14.955], [-4.992, 13.306, -14.738], [-6.367, 10.33, -14.538], [-7.982, 7.277, -14.496], [-1.444, 7.801, -14.387], [-3.12, 4.674, -14.151], [-5.877, 5.643, -13.114], [-3.836, 9.024, -13.128], [1.424, 9.012, -12.675], [-0.682, 1.591, -12.517], [-2.883, 12.004, -12.601], [0.309, 5.478, -12.429], [-4.519, 2.392, -12.156], [3.255, 6.945, -11.779], [-1.177, 8.103, -11.065], [-7.257, 7.688, -11.131], [-2.346, 5.275, -11.117], [-5.145, 4.844, -10.303], [-4.694, 9.374, -10.238], [-2.265, 2.425, -10.104], [-8.198, 4.422, -9.958], [-1.948, 10.641, -9.932], [1.306, 8.894, -9.512], [-4.643, 7.076, -8.301], [0.008, 2.188, -8.319], [-4.639, 2.774, -8.162], [0.092, 6.585, -8.289], [-4.694, 11.533, -8.15], [2.227, 6.955, -6.535], [-2.175, 2.323, -6.505], [-2.207, 6.969, -6.681], [-2.452, 11.586, -6.47], [-6.919, 6.983, -6.576], [2.32, 9.278, -4.92], [-2.32, 4.639, -4.92], [-2.32, 9.278, -4.92], [-6.959, 4.639, -4.92], [-6.959, 9.278, -4.92], [-4.639, 9.278, -3.28], [0.0, 0.0, -3.28], [0.0, 4.639, -3.28], [0.0, 9.278, -3.28], [-4.639, 4.639, -3.28], [-4.639, 11.598, -1.64], [0.0, 2.32, -1.64], [0.0, 6.959, -1.64], [0.0, 11.598, -1.64], [-4.639, 6.959, -1.64], [-2.32, 6.959, 0.0], [-2.32, 11.598, 0.0], [-6.959, 6.959, 0.0], [2.32, 6.959, 0.0], [-2.32, 2.32, 0.0], [-2.32, 9.278, 1.64], [-6.959, 4.639, 1.64], [-6.959, 9.278, 1.64], [2.32, 9.278, 1.64], [-2.32, 4.639, 1.64], [0.0, 4.639, 3.28], [0.0, 9.278, 3.28], [-4.639, 4.639, 3.28], [-4.639, 9.278, 3.28], [0.0, 0.0, 3.28], [0.0, 6.959, 4.92], [0.0, 11.598, 4.92], [-4.639, 6.959, 4.92], [-4.639, 11.598, 4.92], [0.0, 2.32, 4.92], [-6.956, 7.045, 6.68], [2.278, 6.811, 6.522], [-2.304, 2.4, 6.545], [-2.353, 6.932, 6.517], [-2.356, 11.59, 6.565], [-1.807, 4.702, 8.066], [2.431, 9.197, 7.949], [-2.11, 9.247, 8.141], [-6.615, 9.386, 8.525], [-7.27, 4.671, 8.545], [0.274, 10.572, 9.307], [-4.089, 9.675, 10.236], [-7.715, 7.173, 10.194], [4.136, 8.519, 10.295], [-3.442, 4.356, 10.412], [-1.712, 12.077, 10.809], [-1.312, 2.19, 10.833], [-4.925, 6.921, 11.169], [1.215, 8.053, 11.57], [-1.596, 8.904, 12.118], [0.69, 10.986, 12.481], [-8.136, 4.912, 12.639], [-5.285, 10.758, 12.726], [-1.817, 5.817, 12.637], [-7.16, 7.592, 13.335], [-4.82, 4.768, 13.571], [-0.941, 3.023, 13.681], [-2.454, 11.452, 13.68], [1.148, 5.826, 13.824], [2.99, 8.937, 13.886], [-3.94, 8.16, 13.924], [-0.381, 8.896, 15.416], [-3.494, 2.55, 15.747], [-8.098, 5.072, 15.711], [-1.97, 5.73, 15.696], [-5.09, 11.078, 15.874], [-6.554, 8.216, 16.149], [-1.954, 11.609, 16.923], [2.73, 9.222, 17.047], [-3.364, 8.502, 17.129], [1.059, 6.28, 17.084], [-4.998, 5.47, 16.885], [-0.382, 3.118, 16.976], [0.307, 10.332, 18.786], [-4.24, 12.697, 18.89], [-1.208, 7.266, 19.037], [-5.781, 9.73, 18.994], [-2.711, 4.242, 18.885], [-7.419, 6.516, 18.892], [-2.624, 10.03, 20.158], [1.905, 7.756, 20.148], [-4.355, 6.991, 20.078], [0.446, 4.661, 20.097], [-5.783, 3.818, 19.938], [-1.294, 1.459, 19.943]]}}, {"contact_face": "(10-11)", "contact_strains_percent": [4.8, -6.8], "area_angstrom2": 86.1, "formula": "Cd26Lu39Te32", "electron_barrier_eV": 0.02, "hole_barrier_eV": 1.22, "interface_energy_J_per_m2": -1.22, "rough_electron_barriers_at_the_semiconductors_upper_and_lower_faces_from_the_field_in_its_middle_eV": [0.09, -0.05], "k_mesh": [4, 2, 1], "largest_force_eV_per_angstrom": 0.095, "relaxation_settled": true, "thickest_mixed_layer_angstrom": 3.0, "contact_atoms": 39, "contact_atoms_over_3.6_angstrom_from_the_semiconductors": 16, "structure_from_the_learned_potential": {"lattice_angstrom": [[4.639, 4.639, 0.0], [-9.278, 9.278, 0.0], [0.185, 1.209, 35.83]], "species": ["Lu", "Lu", "Lu", "Lu", "Lu", "Lu", "Lu", "Lu", "Te", "Cd", "Te", "Te", "Cd", "Te", "Lu", "Lu", "Lu", "Cd", "Lu", "Te", "Te", "Te", "Te", "Cd", "Cd", "Cd", "Cd", "Te", "Te", "Te", "Te", "Cd", "Cd", "Cd", "Cd", "Te", "Te", "Te", "Te", "Cd", "Cd", "Cd", "Cd", "Te", "Te", "Te", "Te", "Cd", "Cd", "Cd", "Cd", "Te", "Te", "Te", "Te", "Cd", "Cd", "Cd", "Cd", "Te", "Te", "Te", "Te", "Cd", "Lu", "Lu", "Te", "Lu", "Te", "Cd", "Te", "Cd", "Te", "Lu", "Lu", "Lu", "Lu", "Lu", "Lu", "Lu", "Lu", "Lu", "Lu", "Lu", "Lu", "Lu", "Lu", "Lu", "Lu", "Lu", "Lu", "Lu", "Lu", "Lu", "Lu", "Lu", "Lu"], "cartesian_positions_angstrom": [[-5.022, 12.417, -14.465], [-3.868, 4.482, -14.194], [-7.296, 10.069, -14.153], [-1.534, 6.761, -14.009], [-4.07, 9.126, -13.992], [-6.405, 6.722, -13.927], [-0.431, 3.347, -13.901], [1.876, 5.798, -13.923], [-0.346, 0.544, -12.085], [2.132, 2.986, -11.901], [-1.939, 9.124, -11.661], [0.108, 5.287, -11.573], [-2.558, 3.611, -11.57], [-6.009, 8.692, -11.507], [-4.228, 11.411, -11.336], [-3.849, 6.63, -11.186], [-7.855, 10.302, -9.612], [-4.149, 4.149, -9.351], [1.998, 4.491, -9.08], [-1.071, 2.484, -8.952], [-4.341, 12.366, -8.534], [-4.63, 6.816, -8.277], [-0.141, 6.443, -7.997], [-2.305, 11.614, -6.544], [2.047, 2.282, -6.811], [-2.463, 2.35, -6.422], [-2.466, 6.955, -6.478], [-6.959, 9.278, -4.92], [2.32, 4.639, -4.92], [-2.32, 4.639, -4.92], [-2.32, 9.278, -4.92], [0.0, 9.278, -3.28], [-4.639, 9.278, -3.28], [4.639, 4.639, -3.28], [0.0, 4.639, -3.28], [-4.639, 6.959, -1.64], [-4.639, 11.598, -1.64], [0.0, 2.32, -1.64], [0.0, 6.959, -1.64], [-2.32, 2.32, 0.0], [-2.32, 6.959, 0.0], [-2.32, 11.598, 0.0], [2.32, 2.32, 0.0], [-2.32, 4.639, 1.64], [-2.32, 9.278, 1.64], [-6.959, 9.278, 1.64], [2.32, 4.639, 1.64], [4.639, 4.639, 3.28], [0.0, 4.639, 3.28], [0.0, 9.278, 3.28], [-4.639, 9.278, 3.28], [0.0, 2.32, 4.92], [0.0, 6.959, 4.92], [-4.639, 6.959, 4.92], [-4.639, 11.598, 4.92], [-2.313, 11.672, 6.489], [2.319, 2.403, 6.53], [2.342, 6.8, 6.582], [-2.333, 7.005, 6.537], [-2.703, 9.389, 8.124], [-2.06, 4.62, 8.129], [2.296, 4.544, 8.344], [-6.807, 9.319, 8.258], [-0.067, 9.129, 9.076], [-4.568, 13.448, 9.9], [-4.776, 9.612, 10.486], [-0.3, 2.116, 11.122], [-2.275, 4.382, 11.124], [-3.186, 7.315, 11.446], [-6.725, 11.893, 11.376], [-2.819, 11.726, 11.66], [-0.675, 9.025, 11.722], [0.412, 6.036, 11.834], [2.917, 5.762, 13.618], [-5.134, 6.858, 13.726], [0.554, 3.57, 13.714], [-2.883, 9.304, 13.824], [-7.502, 9.499, 13.743], [-5.184, 11.77, 13.886], [-1.792, 6.051, 14.124], [0.623, 8.238, 14.296], [-5.076, 9.233, 16.257], [-2.717, 11.57, 16.332], [0.795, 5.708, 16.476], [-1.523, 3.428, 16.348], [1.85, 2.388, 16.513], [4.179, 4.728, 16.524], [-1.681, 8.229, 16.734], [-3.982, 5.921, 16.737], [-4.962, 11.444, 18.873], [-7.23, 9.141, 18.93], [0.859, 8.028, 19.035], [-1.447, 5.713, 19.096], [1.922, 4.628, 19.313], [-0.382, 2.335, 19.185], [-1.598, 10.429, 19.297], [-3.904, 8.125, 19.335]]}, "structure_relaxed_in_r2scan": {"lattice_angstrom": [[4.639, 4.639, 0.0], [-9.278, 9.278, 0.0], [0.186, 1.247, 35.952]], "species": ["Lu", "Lu", "Lu", "Lu", "Lu", "Lu", "Lu", "Lu", "Te", "Cd", "Te", "Te", "Cd", "Te", "Lu", "Lu", "Lu", "Cd", "Lu", "Te", "Te", "Te", "Te", "Cd", "Cd", "Cd", "Cd", "Te", "Te", "Te", "Te", "Cd", "Cd", "Cd", "Cd", "Te", "Te", "Te", "Te", "Cd", "Cd", "Cd", "Cd", "Te", "Te", "Te", "Te", "Cd", "Cd", "Cd", "Cd", "Te", "Te", "Te", "Te", "Cd", "Cd", "Cd", "Cd", "Te", "Te", "Te", "Te", "Cd", "Lu", "Lu", "Te", "Lu", "Te", "Cd", "Te", "Cd", "Te", "Lu", "Lu", "Lu", "Lu", "Lu", "Lu", "Lu", "Lu", "Lu", "Lu", "Lu", "Lu", "Lu", "Lu", "Lu", "Lu", "Lu", "Lu", "Lu", "Lu", "Lu", "Lu", "Lu", "Lu"], "cartesian_positions_angstrom": [[-5.057, 12.462, -14.489], [-3.867, 4.475, -14.275], [-7.266, 10.056, -14.157], [-1.551, 6.747, -14.014], [-4.076, 9.186, -14.042], [-6.37, 6.73, -13.944], [-0.485, 3.376, -13.927], [1.85, 5.811, -13.928], [-0.32, 0.538, -12.066], [2.114, 3.002, -11.93], [-1.93, 9.137, -11.715], [0.104, 5.277, -11.543], [-2.575, 3.587, -11.656], [-5.982, 8.698, -11.51], [-4.222, 11.412, -11.372], [-3.792, 6.63, -11.14], [-7.868, 10.26, -9.574], [-4.077, 4.128, -9.387], [1.994, 4.491, -9.109], [-1.059, 2.442, -8.917], [-4.339, 12.327, -8.533], [-4.641, 6.87, -8.264], [-0.132, 6.437, -7.972], [-2.3, 11.619, -6.558], [2.074, 2.299, -6.818], [-2.466, 2.344, -6.425], [-2.475, 6.956, -6.498], [-6.959, 9.278, -4.92], [2.32, 4.639, -4.92], [-2.32, 4.639, -4.92], [-2.32, 9.278, -4.92], [0.0, 9.278, -3.28], [-4.639, 9.278, -3.28], [4.639, 4.639, -3.28], [0.0, 4.639, -3.28], [-4.639, 6.959, -1.64], [-4.639, 11.598, -1.64], [0.0, 2.32, -1.64], [0.0, 6.959, -1.64], [-2.32, 2.32, 0.0], [-2.32, 6.959, 0.0], [-2.32, 11.598, 0.0], [2.32, 2.32, 0.0], [-2.32, 4.639, 1.64], [-2.32, 9.278, 1.64], [-6.959, 9.278, 1.64], [2.32, 4.639, 1.64], [4.639, 4.639, 3.28], [0.0, 4.639, 3.28], [0.0, 9.278, 3.28], [-4.639, 9.278, 3.28], [0.0, 2.32, 4.92], [0.0, 6.959, 4.92], [-4.639, 6.959, 4.92], [-4.639, 11.598, 4.92], [-2.314, 11.693, 6.498], [2.317, 2.396, 6.574], [2.352, 6.787, 6.602], [-2.332, 6.983, 6.54], [-2.67, 9.377, 8.062], [-2.02, 4.618, 8.097], [2.281, 4.562, 8.322], [-6.834, 9.287, 8.246], [-0.066, 9.122, 9.101], [-4.605, 13.445, 9.932], [-4.713, 9.64, 10.357], [-0.251, 2.149, 11.092], [-2.268, 4.388, 11.073], [-3.198, 7.309, 11.4], [-6.639, 11.8, 11.466], [-2.901, 11.696, 11.724], [-0.662, 9.014, 11.735], [0.427, 6.044, 11.907], [2.967, 5.738, 13.574], [-5.098, 6.807, 13.741], [0.595, 3.547, 13.702], [-2.903, 9.314, 13.785], [-7.527, 9.476, 13.738], [-5.183, 11.756, 14.02], [-1.799, 6.069, 14.105], [0.669, 8.242, 14.311], [-5.078, 9.227, 16.294], [-2.725, 11.577, 16.368], [0.814, 5.705, 16.475], [-1.515, 3.429, 16.322], [1.809, 2.425, 16.562], [4.144, 4.797, 16.55], [-1.672, 8.263, 16.739], [-3.965, 5.94, 16.764], [-4.979, 11.503, 18.917], [-7.216, 9.154, 19.018], [0.886, 8.005, 19.104], [-1.42, 5.724, 19.148], [1.912, 4.644, 19.42], [-0.41, 2.363, 19.278], [-1.583, 10.438, 19.387], [-3.886, 8.151, 19.406]]}}], "notes_on_the_results": {"notes": ["in cells 1, 2 and 3 the two interfaces together are rich in the semiconductor's anions, as the search could choose among a face's endings and add atoms; a real contact with fewer to draw on could have another barrier", "at electron barriers under 0.12 eV the Fermi level is inside r²SCAN's own conduction band, whose electrons may hold the barrier up", "in all of its cells the two crystals have mixed, so the interface isn't abrupt: the barrier there is that of the mixed layer found, and not of the contact's own crystal and face, and the interface energy includes the heat of that reaction, as far as this thin cell and short search let it go", "the search could add or remove atoms at the chemical potentials given, as if from a reservoir, and the interface energy includes what that gained; had the two crystals been their only source, with pure elements left over, the same cells would give −1.00 J/m², or less if those elements reacted in turn", "the calculated gap is 0.2 to 0.4 eV narrower than the measured one"]}, "run_times": ["structure search with the learned potential PET-MAD, 3 runs (79 to 129 atoms): 661 to 840 s each on 16 vCPUs (AMD EPYC).", "r²SCAN relaxation in our DFT code, 3 runs (79 to 129 atoms): 408 to 2,417 s each on 16 vCPUs (AMD EPYC).", "r²SCAN single point in our DFT code, 2 runs (79 to 97 atoms): 414 to 433 s each on 16 vCPUs (AMD EPYC).", "r²SCAN single point in our DFT code (129 atoms): 1,042 s on 60 vCPUs (Intel Xeon)."]}